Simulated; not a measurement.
{"formula": "K2ZnSnTe4", "space_group": "I-42m", "property": "band gap", "method": {"name": "HSE06, without phonons or spin–orbit coupling, but for the values that name the coupling", "program": "dft", "known_error": "In our tests on 150 semiconductors to which it gave 1 to 4 eV, HSE06 missed the measured gap by 0.3 eV on average, and was up to about 1 eV too narrow in ionic ones."}, "notes": ["HSE06's band edges were sought on its k-mesh, at points where the ground state's bands lie at or near their edges, and where its own levels pointed to a narrower gap. So a place that symmetry doesn't fix is usually taken from those bands, and is only rough.", "The change that spin–orbit coupling makes to the gap is from HSE06 made self-consistent with it.", "In our tests on 16 gaps under 4 eV, HSE06 with the coupling was 0.2 eV narrower than measured on average, and it can be 1 eV narrower in an ionic crystal.", "Coordinates of k are in the reciprocal axes of the conventional cell."], "values": {"band_gap_eV": 1.28, "gap_type": "indirect", "valence_top_at": "near k = (0.25, 0.25, 0)", "conduction_bottom_at": "zone-boundary point k = (1, 0, 0)", "least_direct_gap_eV": 1.6, "least_direct_gap_at": "zone-boundary point k = (1, 0, 0)", "band_gap_with_spin_orbit_eV": 1.12, "least_direct_gap_with_spin_orbit_eV": 1.6}, "structure": {"cell": {"a": 8.568, "c": 7.097}, "sites": [["K", "4c", 0, 0.5, 0], ["Zn", "2a", 0, 0, 0], ["Sn", "2b", 0, 0, 0.5], ["Te", "8i", 0.1721, 0.1721, 0.2429]], "relaxed_in": "r²SCAN+rVV10", "starting_structure": "a calculated one, made by putting other elements into a structure from the Materials Project or the Crystallography Open Database and relaxing it with the learned potential PET-OMat"}, "ground_state": {"method": "r²SCAN+rVV10", "program": "dft", "energy_above_hull_meV_per_atom": 0, "band_gap_eV": 0.86, "band_gap_with_spin_orbit_eV": 0.74, "magnetic_order": "none"}, "run_times": {"this_property": ["HSE06 single point with band energies, 3 runs (8 atoms): from 9 s (3×3×3 k-mesh, bands at 3 k-points) to 34 s (4×4×4 k-mesh, bands at 1 k-point) on 16 vCPUs, summing to 53 s.", "HSE06+SOC single point with band energies (8 atoms, 3×3×3 k-mesh, bands at 3 k-points): 1.7 min on 16 vCPUs (AMD EPYC).", "Together these used 41 vCPU-minutes."]}}